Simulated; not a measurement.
{"film": "amorphous Ga–Zn oxide (Ga:Zn = 1:5)", "defect": "an oxygen vacancy", "method": "Plane-wave PAW DFT in VASP 6.6.1, with the potentials In_d, Ga_d_GW, Zn, O and H, at 450 eV, in a periodic amorphous cell of about 72 metal atoms, made self-consistent at the one k-point (¼, ¼, ¼). Each run begins with a rough one in PBEsol, which in a charged cell gives a BRMIX warning, as it starts from neutral atoms. Every run is a single point at a structure that r²SCAN relaxed in our DFT code, in a cell that a learned potential had quenched. A defect's structure is a minimum from a search about one site. It needn't be the lowest there, nor its charge the stable one. The cell has one defect for about 100 O, and a uniform background cancels any charge. Its O are matched to the perfect film's by the least movement, which also names any vacant site, and a distance from the defect is from the nearest of that site and its H. r²SCAN and LAK are meta-GGAs, and HSE06 is a screened hybrid. A hyperfine coupling, as ESR or ENDOR sees it, is between the cell's one unpaired electron and a nucleus, with the atoms at rest, scalar relativity and no spin–orbit coupling. It has an isotropic (Fermi contact) part and a dipolar one, and its principal values include both. The core's polarisation is included for O, and left out for the metals. The nuclear g-factors are 5.586 for ¹H, −0.758 for ¹⁷O, 1.231 for ¹¹⁵In, 1.344 for ⁶⁹Ga and 0.350 for ⁶⁷Zn, from PySCF's table. An atom's spin is that within its own sphere, so the atoms' spins add up to less than one, and H's small sphere holds only about 37% of a neutral H atom's. The spread is the share of the atoms over which the spin lies, by the participation ratio of their spins' sizes. The pattern's standard deviation is that in field of all the ESR lines together, resolved splittings included, from the couplings of all the cell's In, Ga and H, taken as those isotopes, over all directions, at a g of 2 and in a much greater field. It isn't one line's width, and where one nucleus gives most of it, ESR may see separate lines. In, Ga and Zn count as bonded to O within 2.65, 2.35 and 2.5 Å, and to H within 2.45, 2.2 and 2.25, and H to O within 1.3.", "film's_making": "The film is modelled by 7 cubic, periodic and stoichiometric cells of 150 atoms, with no surface and no hydrogen of their own. A learned potential cooled each from a melt, at 30 K/ps from 1,900 to 700 K, at no pressure. Most compositions were cooled more slowly, but those like this one then tend to crystallise. 1 more of this film's cells was dropped for beginning to crystallise. r²SCAN relaxed the cells to zero pressure, though a cube keeps a shear stress of about 1 GPa, and aged them: it put a vacancy (neutral, and +2) or a proton at each O, or a hydride beside each metal atom, relaxed, undid that and relaxed again, and kept any form that was over 0.04 eV lower with no O–O or metal–metal bond. A wider search can still find lower ones. A sputtered or ALD film isn't made so, and its structure may differ.", "known_errors": "Such a form is almost never the stable one, and many sites have none. Of about 2,100, 99% lay over the mean of the two neighbouring charges in HSE06, and a neutral H atom by 1.7 to 3.2 eV. In eight small radicals in r²SCAN, each element's largest principal values were on average within 3% of those of PySCF with all electrons. In another, whose spin lies in a p orbital of O, r²SCAN's isotropic part there was 50% too large, and HSE06's 4%. At a Zn with spin in its d shell, the core's term that is left out can exceed the isotropic coupling. In six defects' cells in r²SCAN, four k-points moved the largest isotropic coupling by at most 3%, though in three the gap closed, so a larger cell, which wasn't tried, might not hold the electron so. LAK's and HSE06's values are at r²SCAN's structure, and would differ at their own. No second code has repeated a film.", "lab_check": "Against the largest principal values at ten nuclei, of interstitial Zn in ZnSe, H in CaF₂, muonium in MgO and the radicals ZnH, GaO and InO, HSE06's median miss was 5%, with eight within 30%, which passes our bars of 15% and three quarters. r²SCAN's was 5%, and LAK's 6%. But the only Ga and In among them, in GaO and InO, were 46 and 68% too small in HSE06, 30 and 44% in r²SCAN, and 10 and 12% in LAK. We found no measured coupling of a vacancy, or in a film.", "series": "Hyperfine couplings: oxygen vacancies in amorphous Ga–Zn oxide (Ga:Zn = 1:5)", "cell": {"name": "cell 7, site 113, from a later search", "atoms_with_no_defect": "Ga12 Zn60 O78", "side_Å": 12.29, "film's_density_g/cm³": 5.27}, "charge": "+1", "metals_about_the_vacant_site_in_the_perfect_film": "Zn5", "atoms_within_4_Å_of_the_defect_or_described_below,_by_their_numbers_in_this_cell,_xyz_in_Å": "the vacant site: 0.00 0.00 0.00; Zn 70: 0.78 1.09 -1.73; Zn 39: -0.24 -1.23 -1.82; Zn 27: -2.07 0.78 -0.69; Zn 54: 0.77 -2.06 0.96; O 86: -0.74 2.18 -1.18; O 105: -0.34 -2.65 -0.52; Zn 24: -0.42 0.75 2.59; O 107: -0.29 -1.17 2.61; O 116: -1.90 -0.23 -2.27; Zn 12: 0.23 3.10 0.26; O 113: 2.54 -1.36 1.25; O 119: 0.56 2.33 2.05; O 126: 2.61 1.43 -1.22; Zn 49: 3.23 0.04 0.05; O 79: 1.23 -1.75 -2.96; O 131: -3.51 1.22 0.34; Zn 42: -3.50 -1.27 -2.81; Ga 3: -1.66 3.50 -2.25", "about_this_form": ["In r²SCAN this form's highest filled level lies over the conduction edge or within 0.6 eV of it, so in a larger cell the band may take its electrons.", "The perfect film here is a lower form of the cell, to which the search for this defect led."], "electrons": "one more than O²⁻, OH⁻, H⁻ and H₂ need", "spin's_spread": {"r²SCAN": 0.092, "LAK": 0.083, "HSE06": 0.07}, "atom_with_the_most_spin_in_its_sphere": {"r²SCAN": "Zn 70", "LAK": "Zn 70", "HSE06": "Zn 70"}, "nuclei,_which_are_any_H_and_the_atoms_with_the_most_spin_or_contact_density": [{"nucleus": "⁶⁷Zn of atom 70", "neighbours": "O at 1.92, 1.95 and 1.96 Å; nearest metal Zn at 2.53 Å", "from_the_defect_Å": 2.19, "in_the_perfect_film": "O at 1.93, 1.97, 2.00 and 2.04 Å; nearest metal Zn at 2.65 Å", "moved_from_there_Å": 0.2, "spin_in_s,_p_and_d": {"r²SCAN": "0.049 0.044 0.009", "LAK": "0.054 0.050 0.007", "HSE06": "0.057 0.049 0.009"}, "isotropic_coupling_MHz": {"r²SCAN": 228, "LAK": 238, "HSE06": 252}, "principal_values_MHz": {"r²SCAN": [218, 221, 245], "LAK": [226, 230, 257], "HSE06": [241, 244, 271]}}, {"nucleus": "⁶⁷Zn of atom 39", "neighbours": "O at 1.93, 1.93 and 1.99 Å; nearest metal Zn at 2.53 Å", "from_the_defect_Å": 2.21, "in_the_perfect_film": "O at 1.93, 1.94, 1.97 and 2.18 Å; nearest metal Zn at 2.65 Å", "moved_from_there_Å": 0.14, "spin_in_s,_p_and_d": {"r²SCAN": "0.028 0.034 0.018", "LAK": "0.031 0.039 0.015", "HSE06": "0.033 0.038 0.017"}, "isotropic_coupling_MHz": {"r²SCAN": 128, "LAK": 131, "HSE06": 144}, "principal_values_MHz": {"r²SCAN": [118, 122, 144], "LAK": [120, 123, 149], "HSE06": [133, 137, 162]}}, {"nucleus": "¹⁷O of atom 116", "neighbours_(and_how_many_O_each_metal_has)": "Zn at 1.89 Å (3 O), Zn at 1.99 Å (3 O), Zn at 1.99 Å (4 O), Zn at 2.05 Å (4 O)", "from_the_defect_Å": 2.97, "in_the_perfect_film": "Zn at 1.96 Å (4 O), Zn at 1.97 Å (4 O), Zn at 1.97 Å (4 O), Zn at 2.00 Å (4 O)", "moved_from_there_Å": 0.07, "spin_in_s,_p_and_d": {"r²SCAN": "0.008 0.045 0.000", "LAK": "0.008 0.048 0.000", "HSE06": "0.009 0.044 0.000"}, "isotropic_coupling_MHz": {"r²SCAN": -76, "LAK": -78, "HSE06": -83}, "principal_values_MHz": {"r²SCAN": [-67, -67, -95], "LAK": [-69, -69, -96], "HSE06": [-73, -74, -102]}}, {"nucleus": "¹⁷O of atom 79", "neighbours_(and_how_many_O_each_metal_has)": "Zn at 1.93 Å (3 O), Zn at 1.95 Å (4 O), Zn at 2.00 Å (4 O), Zn at 2.14 Å (5 O)", "from_the_defect_Å": 3.65, "in_the_perfect_film": "Zn at 1.94 Å (4 O), Zn at 1.95 Å (4 O), Zn at 1.99 Å (4 O), Zn at 2.17 Å (5 O)", "moved_from_there_Å": 0.1, "spin_in_s,_p_and_d": {"r²SCAN": "0.004 0.043 0.000", "LAK": "0.004 0.043 0.000", "HSE06": "0.005 0.042 0.000"}, "isotropic_coupling_MHz": {"r²SCAN": -37.7, "LAK": -39.3, "HSE06": -39.0}, "principal_values_MHz": {"r²SCAN": [-29.2, -29.4, -54.6], "LAK": [-31.2, -31.4, -55.2], "HSE06": [-30.3, -30.7, -56.1]}}, {"nucleus": "⁶⁷Zn of atom 42", "neighbours": "O at 1.88, 1.92, 1.99 and 2.20 Å; nearest metal Zn at 2.62 Å", "from_the_defect_Å": 4.67, "in_the_perfect_film": "O at 1.88, 1.91, 1.96 and 2.25 Å; nearest metal Zn at 2.59 Å", "moved_from_there_Å": 0.09, "spin_in_s,_p_and_d": {"r²SCAN": "0.003 0.003 0.003", "LAK": "0.003 0.003 0.002", "HSE06": "0.003 0.003 0.002"}, "isotropic_coupling_MHz": {"r²SCAN": 13.6, "LAK": 12.3, "HSE06": 12.4}, "principal_values_MHz": {"r²SCAN": [12.6, 13.0, 15.2], "LAK": [11.3, 11.7, 13.9], "HSE06": [11.5, 11.8, 13.8]}}, {"nucleus": "⁶⁹Ga of atom 3", "neighbours": "O at 1.80, 1.82, 1.83 and 1.93 Å; nearest metal Zn at 3.00 Å", "from_the_defect_Å": 4.48, "in_the_perfect_film": "O at 1.81, 1.83, 1.84 and 1.87 Å; nearest metal Zn at 2.95 Å", "moved_from_there_Å": 0.07, "spin_in_s,_p_and_d": {"r²SCAN": "0.003 0.003 0.001", "LAK": "0.002 0.003 0.001", "HSE06": "0.002 0.003 0.001"}, "isotropic_coupling_MHz": {"r²SCAN": 50.6, "LAK": 45.2, "HSE06": 45.9}, "principal_values_MHz": {"r²SCAN": [47.6, 48.0, 56.2], "LAK": [42.0, 42.3, 51.4], "HSE06": [42.8, 43.1, 51.9]}}], "ESR_pattern's_standard_deviation_mT": {"whole": {"r²SCAN": 2.5, "LAK": 2.2, "HSE06": 2.1}, "without_the_nucleus_that_adds_most": {"r²SCAN": 1.5, "LAK": 1.2, "HSE06": 1.1}}, "run_times": ["r²SCAN single point with spin, and hyperfine couplings, in VASP (149 atoms): 1,419 s on 16 vCPUs (AMD EPYC).", "LAK single point with spin, and hyperfine couplings, in VASP (149 atoms): 1,961 s on 16 vCPUs (AMD EPYC).", "HSE06 single point with spin, and hyperfine couplings, in VASP (149 atoms): 1,638 s on 32 vCPUs (AMD EPYC)."]}